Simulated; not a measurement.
{"molecule": "LaCl", "what": "How lanthanum monochloride ionises, takes up an electron and breaks into ions, in the gas", "formula": "ClLa", "about": "Each species is calculated as one molecule in vacuum, in its lowest form found. Molecules are chosen to fill series, and some have never been made.", "series": ["The ions of MCl, in the gas", "The ions of LaX, in the gas", "The ions of LaClₙ, in the gas", "Ions by the loss of Cl from MCl, in the gas", "Ions by the loss of X from LaX, in the gas", "Ions by the loss of Cl from LaClₙ, in the gas"], "method": {"program": "PySCF 2.15.1, with density fitting. Our own code converges most of its orbitals, by direct minimisation, moves the atoms, and does some of its sums in a faster order.", "structures": "Relaxed in ωB97X-D3(BJ) and def2-TZVP (def2-SVP on C and H past 12 atoms), with core potentials beyond Kr, and with diffuse s and p functions for an anion. Differences of its forces gave the harmonic vibrations. Hirshfeld's charges and spins rest on spherical, spin-restricted Hartree–Fock atoms in their ground configurations, with fractional fillings.", "search": "A neutral's shapes, conformers and spins were searched with the learned potential OrbMol-v2, and then with DFT. Each ion was relaxed in its likely spins, first in def2-SVP, from the neutral's structure, from forms that the potential proposed and, with up to 8 atoms, from stretched and bent ones. It's the lowest form that any start reached, even if its bonds changed. Other isomers weren't searched for, and may lie lower.", "energies": "Differences of single points on those structures, with all electrons and scalar relativity (X2C), in x2c-TZVPPall with diffuse s, p and d functions (on H, x2c-TZVPall with a diffuse s). Each electronic state is the lowest found in ωB97X-D3(BJ), and the other methods start from it. Open shells are unrestricted, and so is a singlet where that was found to lower it. The main method is ωB97M-V, whose VV10 term is added after convergence, and B2GP-PLYP is a double hybrid. Each species has the spin that is lowest in ωB97M-V, unless all three other functionals put another lower. PBE0, and r²SCAN more so, tend to spread a hole or an extra electron too widely, which makes such ions too stable. An anion counts only if it holds its electron, in ωB97M-V and at its own structure, since the energy of one that doesn't depends on the basis.", "CCSD(T)": "On BHandHLYP's determinant of the same state, in x2c-QZVPPall with diffuse s to f functions (on H, x2c-TZVPPall with diffuse s and p). The empty orbitals are cut to the natural ones with fillings over about 10⁻⁴, and MP2 adds the rest. The valence is correlated, with the outer core of groups 1 to 12 and the filled d shell of groups 13 and 14. It isn't extrapolated to a complete basis.", "shared_terms": "Every method's value includes the same spin–orbit shift, from two-component X2C with Boettger's screening, in a split-valence basis, with 30% exact and 70% non-collinear Slater exchange, whose spin part is scaled where a transition metal's spin would otherwise change. In tests that scaling itself lowered a state by up to 0.14 eV (2% of an ionisation energy), and which states had it isn't recorded. The shift can also miss much of a degenerate level's lowering, which matters most in small radicals of heavy metals. Adiabatic values and thresholds are for 0 K, with the same unscaled zero-point energies. Vertical ones have none. An affinity is positive where the anion lies below the neutral.", "neutrals_whose_search_was_refined_in_PBE0-D3(BJ)_in_dft": ["LaCl"]}, "checks_against_measurements": ["On 24 measured vertical ionisation energies of transition metals' compounds (d⁰ and d¹⁰ halides and oxides, metallocenes and two carbonyls), ωB97M-V is off by a mean of 0.22 eV (2.3%), which passes the limit of 5% that was set beforehand, as do its trends. Its mean signed error is -0.7%, and its largest is 0.64 eV. Its differences between related molecules are 32% off, and 27 of the 30 that are clearly not zero have the right sign. The other methods' mean errors are PBE0-D3(BJ) 3.5% on 24, r²SCAN-D4 4.2% on 24, B2GP-PLYP-D3(BJ) 4.2% on 24, CCSD(T) 1.6% on 16.", "On 23 measured adiabatic ionisation energies of transition metals' compounds (small oxides, carbonyls, Cp compounds and three monofluorides), ωB97M-V is off by a mean of 0.22 eV (2.9%), which passes the limit of 5% that was set beforehand, as do its trends. It had no case like this one, so this counts as unchecked.", "On 36 measured adiabatic electron affinities of transition metals' compounds (mostly oxides and carbonyls, with only two halides), ωB97M-V is off by a mean of 0.20 eV (9.8%), which passes the limit of 12% that was set beforehand, as do its trends. It had no case like this one, so this counts as unchecked.", "On 14 measured vertical detachment energies (two thirds of them of metal halides' closed-shell anions), ωB97M-V is off by a mean of 0.13 eV (2.7%), but that is too few to judge. It gave no value for 1 more. Its mean signed error is -2.0%, and its largest is 0.22 eV. Its differences between related molecules are 17% off, and 5 of the 5 that are clearly not zero have the right sign. The other methods' mean errors are PBE0-D3(BJ) 11.1% on 14, r²SCAN-D4 15.0% on 14, B2GP-PLYP-D3(BJ) 5.4% on 14, CCSD(T) 1.2% on 14.", "On 16 measured thresholds of dissociative ionisation (of halomethanes, three hydrides and three carbonyls), ωB97M-V is off by a mean of 0.25 eV (2.1%), which passes the limit of 3% that was set beforehand, as do its trends. It had no case like this one, so this counts as unchecked.", "Vertical affinities and the other thresholds have no check of their own."], "check_of_the_search": "120 of these molecules, of up to 25 atoms, were drawn at random and calculated again from other starts, with twice the search. Of 63 main-group ones, 59 kept their ionisation energies and adiabatic affinity within 0.05 eV (about 0.5% of an ionisation energy), and in 1 a value changed by over 0.2 eV or only one search found the ion. Of 57 with a transition metal, 54 kept their ionisation energies and adiabatic affinity within 0.05 eV (about 0.5% of an ionisation energy), and in none a value changed by over 0.2 eV or only one search found the ion.", "check_in_a_second_code": "Psi4 1.11 repeated ωB97M-V's single points for 56 small molecules drawn at random, from its own first guess and with no search for the electronic state. Of 99 adiabatic ionisation energies and affinities, 88 agree within 0.02 eV (about 0.2% of an ionisation energy, or 1% of an affinity), and 9 differ by over 0.1 eV. In 8 of those Psi4's total energies are the higher, as they would be if it stopped in a higher state. The median difference is 0.3 meV. ", "doubts": ["One determinant may give only part of the spin–orbit lowering of the free La, so thresholds that produce it may be too high.", "One determinant may give only part of the spin–orbit lowering of the free La⁺, so thresholds that produce it may be too high.", "One determinant may give only part of the spin–orbit lowering of the free La⁻, so thresholds that produce it may be too high.", "Some of these results are doubtful; see the notes after them."], "ionisation": {"vertical_ionisation_energy": {"eV": {"ωB97M-V": 5.64, "PBE0-D3(BJ)": 5.7, "r²SCAN-D4": 5.74, "B2GP-PLYP-D3(BJ)": 5.72, "CCSD(T)": 5.76}, "agreement": "They agree on its sign, and span 0.12 eV (2% of ωB97M-V's).", "of_which_eV": {"spin–orbit": 0.02}}, "adiabatic_ionisation_energy": {"eV": {"ωB97M-V": 5.62, "PBE0-D3(BJ)": 5.66, "r²SCAN-D4": 5.71, "B2GP-PLYP-D3(BJ)": 5.7, "CCSD(T)": 5.74}, "agreement": "They agree on its sign, and span 0.12 eV (2% of ωB97M-V's).", "of_which_eV": {"zero-point": 0.0, "spin–orbit": 0.01}}, "the_ion's_relaxation_from_the_neutral's_structure_in_ωB97M-V_eV": -0.02, "the_orbital_that_is_emptied_in_ωB97M-V": {"percent_on": {"La 6s": 73, "La 5d": 21, "beyond the free atoms' filled and partly filled shells": 5}, "rms_radius_Å": 2.3, "note": "One of the two states is a broken-symmetry singlet, which can make this orbital too local.", "without_that_electron_it_is_a": "doublet"}}, "attachment": {"vertical_electron_affinity": {"eV": {"ωB97M-V": 0.81, "PBE0-D3(BJ)": 0.89, "r²SCAN-D4": 0.84, "B2GP-PLYP-D3(BJ)": 0.82, "CCSD(T)": 1.0}, "agreement": "They agree on its sign, and span 0.19 eV (23% of ωB97M-V's).", "of_which_eV": {"spin–orbit": 0.07}}, "adiabatic_electron_affinity": {"eV": {"ωB97M-V": 0.89, "PBE0-D3(BJ)": 0.94, "r²SCAN-D4": 0.9, "B2GP-PLYP-D3(BJ)": 0.89, "CCSD(T)": 1.08}, "agreement": "They agree on its sign, and span 0.19 eV (21% of ωB97M-V's).", "of_which_eV": {"zero-point": 0.0, "spin–orbit": 0.08}}, "anion's_vertical_detachment_energy": {"eV": {"ωB97M-V": 0.95, "PBE0-D3(BJ)": 1.0, "r²SCAN-D4": 0.94, "B2GP-PLYP-D3(BJ)": 0.94, "CCSD(T)": 1.14}, "agreement": "They agree on its sign, and span 0.20 eV (21% of ωB97M-V's).", "of_which_eV": {"spin–orbit": 0.07}}, "the_ion's_relaxation_from_the_neutral's_structure_in_ωB97M-V_eV": -0.06, "the_extra_electron's_orbital_in_the_relaxed_anion_in_ωB97M-V": {"percent_on": {"La 5d": 81, "La 6s": 11, "beyond the free atoms' filled and partly filled shells": 8}, "rms_radius_Å": 2.0, "note": "One of the two states is a broken-symmetry singlet, which can make this orbital too local.", "without_that_electron_it_is_a": "singlet"}}, "breaking": {"a_threshold_is": "The least energy that an electron has to bring, for two parts at rest in their lowest forms. An ion can appear later than that, since no barrier or rate of breaking is calculated, and attachment happens only at the molecule's resonances, which aren't calculated either. A negative threshold means that the step gives out energy. To break a bond into neutrals or an ion pair, an electron usually has to excite the molecule first, which can take several eV more than the energy given. Only the breaks that are listed were calculated, and another, such as one within a ligand or the loss of H2 or HX, may need less.", "breaks": [{"parts": [{"species": "La", "name": "lanthanum atom", "spins": {"La": "doublet", "La⁺": "triplet", "La⁻": "triplet"}, "in_ωB97M-V_eV": {"adiabatic ionisation energy": 5.5, "adiabatic electron affinity": 0.22}}, {"species": "Cl", "name": "chlorine atom", "spins": {"Cl": "doublet", "Cl⁺": "triplet", "Cl⁻": "singlet"}, "in_ωB97M-V_eV": {"adiabatic ionisation energy": 12.99, "adiabatic electron affinity": 3.59}}], "thresholds": [{"bond dissociation energy at 0 K": "LaCl → La + Cl", "eV": {"ωB97M-V": 5.11, "PBE0-D3(BJ)": 5.08, "r²SCAN-D4": 5.11, "B2GP-PLYP-D3(BJ)": 5.17, "CCSD(T)": 5.0}, "agreement": "They agree on its sign, and span 0.17 eV (3% of ωB97M-V's).", "of_which_eV": {"zero-point": -0.02, "spin–orbit": -0.15}}, {"dissociative ionisation": "e⁻ + LaCl → La⁺ + Cl + 2 e⁻", "eV": {"ωB97M-V": 10.61, "PBE0-D3(BJ)": 10.58, "r²SCAN-D4": 10.64, "B2GP-PLYP-D3(BJ)": 10.76, "CCSD(T)": 10.67}, "agreement": "They agree on its sign, and span 0.18 eV (2% of ωB97M-V's).", "of_which_eV": {"zero-point": -0.02, "spin–orbit": -0.07}, "dissociation_energy_of_LaCl⁺_into_these_in_ωB97M-V_eV": 4.99}, {"dissociative ionisation": "e⁻ + LaCl → La + Cl⁺ + 2 e⁻", "eV": {"ωB97M-V": 18.09, "PBE0-D3(BJ)": 18.06, "r²SCAN-D4": 18.14, "B2GP-PLYP-D3(BJ)": 18.05, "CCSD(T)": 17.9}, "agreement": "They agree on its sign, and span 0.24 eV (1% of ωB97M-V's).", "of_which_eV": {"zero-point": -0.02, "spin–orbit": -0.13}, "dissociation_energy_of_LaCl⁺_into_these_in_ωB97M-V_eV": 12.48}, {"dissociative attachment": "e⁻ + LaCl → La⁻ + Cl", "eV": {"ωB97M-V": 4.89, "PBE0-D3(BJ)": 4.67, "r²SCAN-D4": 4.7, "B2GP-PLYP-D3(BJ)": 4.87, "CCSD(T)": 4.6}, "agreement": "They agree on its sign, and span 0.29 eV (6% of ωB97M-V's).", "of_which_eV": {"zero-point": -0.02, "spin–orbit": -0.04}, "dissociation_energy_of_LaCl⁻_into_these_in_ωB97M-V_eV": 5.79}, {"dissociative attachment": "e⁻ + LaCl → La + Cl⁻", "eV": {"ωB97M-V": 1.52, "PBE0-D3(BJ)": 1.56, "r²SCAN-D4": 1.54, "B2GP-PLYP-D3(BJ)": 1.66, "CCSD(T)": 1.47}, "agreement": "They agree on its sign, and span 0.19 eV (12% of ωB97M-V's).", "of_which_eV": {"zero-point": -0.02, "spin–orbit": -0.11}, "dissociation_energy_of_LaCl⁻_into_these_in_ωB97M-V_eV": 2.42}, {"ion pair": "e⁻ + LaCl → La⁺ + Cl⁻ + e⁻", "eV": {"ωB97M-V": 7.02, "PBE0-D3(BJ)": 7.06, "r²SCAN-D4": 7.07, "B2GP-PLYP-D3(BJ)": 7.25, "CCSD(T)": 7.15}, "agreement": "They agree on its sign, and span 0.23 eV (3% of ωB97M-V's).", "of_which_eV": {"zero-point": -0.02, "spin–orbit": -0.03}}]}], "notes": ["In ωB97M-V the lowest dissociative ionisation here is e⁻ + LaCl → La⁺ + Cl + 2 e⁻, at 10.61 eV. It's the lowest in the other methods too.", "In ωB97M-V the lowest dissociative attachment here is e⁻ + LaCl → La + Cl⁻, at 1.52 eV. It's the lowest in the other methods too."]}, "structures": [{"species": "LaCl", "spin": "singlet", "⟨S²⟩_in_ωB97M-V": 0.33, "spins_relaxed": ["singlet", "triplet"], "electronic_energies_of_other_low_spins_over_this_one_eV": {"triplet": {"ωB97M-V": 0.17, "PBE0-D3(BJ)": 0.0, "r²SCAN-D4": -0.02, "B2GP-PLYP-D3(BJ)": 0.1}}, "in_ωB97X-D3(BJ)": {"parts": [{"part": "La", "count": 1, "Hirshfeld_charge_e": 0.31, "Hirshfeld_spin": 0.0}, {"part": "Cl", "count": 1, "distances_Å": {"La–Cl": 2.531}, "Hirshfeld_charge_e": -0.31, "Hirshfeld_spin": 0.0}], "zero_point_energy_eV": 0.022, "harmonic_wavenumbers_cm⁻¹": "351", "atoms_Å": "La 0.000 0.000 0.000; Cl -2.500 0.051 -0.396"}}, {"species": "LaCl⁺", "spin": "doublet", "⟨S²⟩_in_ωB97M-V": 0.75, "starts_relaxed": {"by DFT": 4}, "in_ωB97X-D3(BJ)": {"parts": [{"part": "La", "count": 1, "Hirshfeld_charge_e": 1.21, "Hirshfeld_spin": 0.99}, {"part": "Cl", "count": 1, "distances_Å": {"La–Cl": 2.486}, "Hirshfeld_charge_e": -0.21, "Hirshfeld_spin": 0.01}], "zero_point_energy_eV": 0.024, "harmonic_wavenumbers_cm⁻¹": "392", "atoms_Å": "La 0.000 0.000 0.000; Cl -2.463 0.090 -0.326"}}, {"species": "LaCl⁻", "spin": "doublet", "⟨S²⟩_in_ωB97M-V": 0.76, "spins_relaxed": ["doublet", "quartet"], "starts_relaxed": {"by DFT": 8}, "in_ωB97X-D3(BJ)": {"parts": [{"part": "La", "count": 1, "Hirshfeld_charge_e": -0.58, "Hirshfeld_spin": 0.99}, {"part": "Cl", "count": 1, "distances_Å": {"La–Cl": 2.641}, "Hirshfeld_charge_e": -0.42, "Hirshfeld_spin": 0.01}], "zero_point_energy_eV": 0.018, "harmonic_wavenumbers_cm⁻¹": "289", "atoms_Å": "La 0.000 0.000 0.000; Cl -2.617 0.064 -0.350"}}], "notes_on_the_results": {"doubts": ["The spin–orbit shift, which is only rough for a transition metal's ions, is 0.15 eV for LaCl → La + Cl (and over 0.1 eV for 2 more thresholds).", "The methods disagree on the spin of LaCl: the triplet is lower in r²SCAN-D4, by up to 0.02 eV. The relaxed LaCl is taken as the singlet in every method.", "In ωB97M-V, LaCl is a mixture of spins (⟨S²⟩ is 0.33, against 0.00 for a pure singlet), and no energy is corrected for that.", "In the reference determinant of B2GP-PLYP-D3(BJ), LaCl⁻ is a mixture of spins (⟨S²⟩ is 1.04, against 0.75 for a pure doublet), which makes B2GP-PLYP-D3(BJ) less sure.", "In the reference determinant of CCSD(T), La is a mixture of spins (⟨S²⟩ is 1.19, against 0.75 for a pure doublet), which makes CCSD(T) and B2GP-PLYP-D3(BJ) less sure.", "The lowest state of LaCl⁺ at the neutral's structure differs from the neutral's by more than one electron's orbital, so a spectrum's first strong band may be another's.", "In the reference determinant of B2GP-PLYP-D3(BJ), LaCl⁻ at the neutral's structure is a mixture of spins (⟨S²⟩ is 1.02, against 0.75 for a pure doublet), which makes B2GP-PLYP-D3(BJ) less sure.", "In ωB97M-V, LaCl at the anion's structure is a mixture of spins (⟨S²⟩ is 0.42, against 0.00 for a pure singlet), and no energy is corrected for that."]}, "run_times": ["ωB97X-D3(BJ) relaxations of a neutral species, with its vibrations, and its single points in four functionals and with spin–orbit coupling, and its ions at that structure, its Hartree–Fock orbitals and its dipole in small fields, in PySCF, 3 runs (1 to 2 atoms): 20 to 286 s each on 4 vCPUs (AMD EPYC).", "CCSD(T) in a quadruple-zeta basis, in PySCF, 9 runs (1 to 2 atoms): 6 to 269 s each on 4 vCPUs (AMD EPYC).", "ωB97X-D3(BJ) relaxations of a cation, with its vibrations, and its single points in four functionals and with spin–orbit coupling, in PySCF, 3 runs (1 to 2 atoms): 14 to 129 s each on 4 vCPUs (AMD EPYC, Intel Xeon).", "ωB97X-D3(BJ) relaxations of an anion, with its vibrations, and its single points in four functionals and with spin–orbit coupling, in PySCF, 3 runs (1 to 2 atoms): 13 to 278 s each on 4 vCPUs (AMD EPYC).", "a repeat of two charges' ωB97M-V single points, for the orbital between them, in PySCF, 3 runs (2 atoms): 31 to 34 s each on 4 vCPUs (AMD EPYC)."]}